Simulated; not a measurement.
{"material": "LaScO₃/KTa₀.₅Sb₀.₅O₃ on KTa₀.₅Sb₀.₅O₃(001)", "family": "junctions of perovskite oxides", "design": {"substrate": "KTa0.5Sb0.5O3", "face": "001", "first": "LaScO3", "second": "KTa0.5Sb0.5O3"}, "junction": "LaScO₃/KTa₀.₅Sb₀.₅O₃ on KTa₀.₅Sb₀.₅O₃(001)", "structure": "perovskite", "substrate": "KTa₀.₅Sb₀.₅O₃", "face": "(001)", "method": {"program": "dft", "version": "0.2.0 for most permittivities and relaxations of superlattices", "settings": "PAW at 520 eV. Each layer is relaxed in r²SCAN as a strained bulk crystal. Its band edges are those of a dielectric-dependent hybrid, which is PBE0 with its share of exact exchange set once to the inverse of the layer's electronic permittivity in r²SCAN. r²SCAN adds the shifts from a finer k-mesh and from spin–orbit coupling. The potentials at the atoms of an r²SCAN superlattice line up the two layers, whose middles are held while the interfaces relax, and the barriers are the mean of its two interfaces'."}, "check_against_measurements": {"summary": "The barrier for holes was compared with five measured junctions (Schafranek et al., 2011; Treske et al., 2015; Baniecki et al., 2017; Kim et al., 2019; Hoffmann et al., 2026), which are too few for a verdict. Two of the five are photoemission values that their authors think 0.3 and 0.4 eV too small, and two more junctions were left out since laboratories disagree. Its mean error was 0.58 eV in a value, more than the measured values' mean size of 0.34 eV, and 0.43 eV in a change between two junctions, which beats predicting no change (0.73 eV) only through one of the five. Two barriers calculated as 1.1 eV were measured as 0.16 and 0.30 eV, and one calculated as −0.54 eV as 0.15 eV. HSE06, which hadn't been chosen beforehand, did better on the same five, with 0.37 eV in a value and 0.16 eV in a change. The barrier for electrons did worse than predicting no change, with a mean error of 1.2 eV on six junctions, whose values were derived from valence offsets and gaps, or from tunnelling fits that their authors call underestimates (Kim et al., 2017 and 2019; Cho et al., 2021). Alloys and the gaps are unchecked.", "properties": {"barrier for holes": {"bar": "missed, with too few cases, an error in a change of 0.43 eV, against a bar of 0.35 and 0.73 for predicting no change, and an error in a value of 0.58 eV, against a bar of 0.17", "least_change_taken_as_resolved": "0.75 eV"}}, "failed": {"barrier for electrons": "an error in a change of 0.83 eV, against a bar of 0.13 and 0.27 for predicting no change"}}, "warnings": "An alloy is one small ordered cell, the interfaces are undoped, and the atoms don't vibrate. Whether a layer could be grown, or would relax its strain, separate or take another structure, is untested. Each bulk layer keeps a centre of inversion, so a ferroelectric is calculated unpolarised. The superlattice's free planes can polarise. In five junctions with a titanate, barring their moves in the plane changed the r²SCAN line-up by up to 0.05 eV. Relaxed in the DFT code's r²SCAN, eleven alloys' lattice constants lay from 0.1% below to 0.8% above the interpolated ones, so an alloy's strains can be out by that much. Two B cations in equal amounts are in rock-salt order, whose gap may be far from a random alloy's. The layers share an AO plane at one interface and a BO₂ plane at the other, and the barriers are the mean of the two. Those planes leave no charge even where the cations' valences differ, so any electron gas is left out.", "definitions": "The barrier for electrons is the second layer's conduction edge less the first's, and that for holes is the first's valence edge less the second's. Of the four methods, the last is the result, and the only one that the check against measurements speaks of. The substrate only sets the lattice in the plane. Strain is positive under tension, against a lattice that in an alloy is interpolated linearly between calculated ones.", "barriers_from_the_first_layer_into_the_second_eV": {"r²SCAN": {"electrons": -1.415, "holes": 0.263}, "HSE06": {"electrons": -1.752, "holes": 0.345}, "dielectric-dependent hybrid": {"electrons": -1.635, "holes": 0.49}, "that hybrid with spin–orbit coupling": {"electrons": -1.651, "holes": 0.496}}, "calculated_alignment": "staggered (type II)", "layers": [{"material": "LaScO₃", "is_an_ordered_model_of_an_alloy": false, "strains_along_the_cell_vectors_in_the_plane_percent": [-1.88, -1.88], "principal_strains_in_the_plane_percent": [-1.88, -1.88], "strain_along_the_growth_percent": 1.52, "mean_bonds_A": {"Sc–O": 2.088}, "mean_B_O_B_angles_degrees": {"in the plane": 148.4, "across the plane": 150.1}, "electronic_permittivity_r2scan": 4.65, "share_of_exact_exchange": 0.215, "orbitals_of_the_edges_r2scan": {"valence": {"O 2p": 0.959, "La 5p": 0.011, "La 5d": 0.019, "La 4f": 0.006}, "conduction": {"O 2p": 0.026, "Sc 3d": 0.632, "La 5d": 0.11, "La 4f": 0.232}}, "gap_eV": {"r²SCAN": 4.485, "HSE06": 5.819, "dielectric-dependent hybrid": 6.206, "that hybrid with spin–orbit coupling": 6.206}, "structure_before_relaxing_A": {"symbols": ["O", "O", "O", "O", "O", "O", "O", "O", "O", "O", "O", "O", "Sc", "Sc", "Sc", "Sc", "La", "La", "La", "La"], "cell": [[5.625, 0.0, 0.0], [0.0, 5.625, 0.0], [0.0, 0.0, 8.200037]], "positions": [[1.265625, 1.546875, -0.205018], [4.078125, 1.265625, 0.205018], [1.546875, 4.359375, -0.205018], [4.359375, 4.078125, 0.205018], [0.281226, 0.0, 2.050009], [2.531274, 2.8125, 2.050009], [1.265625, 1.546875, 4.305037], [4.078125, 1.265625, 3.895], [1.546875, 4.359375, 4.305037], [4.359375, 4.078125, 3.895], [-0.281226, 0.0, 6.150028], [3.093726, 2.8125, 6.150028], [0.0, 0.0, 0.0], [2.8125, 2.8125, 0.0], [0.0, 0.0, 4.100019], [2.8125, 2.8125, 4.100019], [2.8125, 0.0, 2.050009], [0.0, 2.8125, 2.050009], [2.8125, 0.0, 6.150028], [0.0, 2.8125, 6.150028]]}, "structure_after_relaxing_A": {"symbols": ["O", "O", "O", "O", "O", "O", "O", "O", "O", "O", "O", "O", "Sc", "Sc", "Sc", "Sc", "La", "La", "La", "La"], "cell": [[5.625, 0.0, 0.0], [0.0, 5.625, 0.0], [0.0, 0.0, 8.230015]], "positions": [[1.148799, 1.667243, 7.80376], [3.961299, 1.145257, 0.426255], [1.663701, 4.479743, 7.80376], [4.476201, 3.957757, 0.426255], [0.528463, 0.146742, 2.057504], [2.284037, 2.959242, 2.057504], [1.148799, 1.667243, 4.541263], [3.961299, 1.145257, 3.688753], [1.663701, 4.479743, 4.541263], [4.476201, 3.957757, 3.688753], [5.096537, -0.146742, 6.172511], [3.340963, 2.665758, 6.172511], [0.0, -0.0, -0.0], [2.8125, 2.8125, -0.0], [-0.0, 0.0, 4.115008], [2.8125, 2.8125, 4.115008], [2.87325, -0.214845, 2.057504], [-0.06075, 2.597655, 2.057504], [2.75175, 0.214845, 6.172511], [0.06075, 3.027345, 6.172511]]}}, {"material": "KTa₀.₅Sb₀.₅O₃", "is_an_ordered_model_of_an_alloy": true, "strains_along_the_cell_vectors_in_the_plane_percent": [0.0, 0.0], "principal_strains_in_the_plane_percent": [0.0, 0.0], "strain_along_the_growth_percent": -0.12, "mean_bonds_A": {"Ta–O": 1.987, "Sb–O": 1.988}, "mean_B_O_B_angles_degrees": {"in the plane": 180.0, "across the plane": 180.0}, "electronic_permittivity_r2scan": 4.19, "share_of_exact_exchange": 0.239, "orbitals_of_the_edges_r2scan": {"valence": {"O 2p": 1.0}, "conduction": {"O 2s": 0.203, "O 2p": 0.144, "Ta 6s": 0.008, "Ta 5d": 0.267, "Sb 5s": 0.375}}, "gap_eV": {"r²SCAN": 3.333, "HSE06": 4.412, "dielectric-dependent hybrid": 5.061, "that hybrid with spin–orbit coupling": 5.05}, "structure_before_relaxing_A": {"symbols": ["O", "O", "O", "O", "O", "O", "O", "O", "O", "O", "O", "O", "Ta", "Sb", "Sb", "Ta", "K", "K", "K", "K"], "cell": [[5.625, 0.0, 0.0], [0.0, 5.625, 0.0], [0.0, 0.0, 7.954]], "positions": [[1.265625, 1.546875, -0.198874], [4.078125, 1.265625, 0.198874], [1.546875, 4.359375, -0.198874], [4.359375, 4.078125, 0.198874], [0.281216, 0.0, 1.9885], [2.531284, 2.8125, 1.9885], [1.265625, 1.546875, 4.175874], [4.078125, 1.265625, 3.778126], [1.546875, 4.359375, 4.175874], [4.359375, 4.078125, 3.778126], [-0.281216, 0.0, 5.9655], [3.093716, 2.8125, 5.9655], [0.0, 0.0, 0.0], [2.8125, 2.8125, 0.0], [0.0, 0.0, 3.977], [2.8125, 2.8125, 3.977], [2.8125, 0.0, 1.9885], [0.0, 2.8125, 1.9885], [2.8125, 0.0, 5.9655], [0.0, 2.8125, 5.9655]]}, "structure_after_relaxing_A": {"symbols": ["O", "O", "O", "O", "O", "O", "O", "O", "O", "O", "O", "O", "Ta", "Sb", "Sb", "Ta", "K", "K", "K", "K"], "cell": [[5.625, 0.0, 0.0], [0.0, 5.625, 0.0], [-0.0003, 0.0, 7.944344]], "positions": [[1.405526, 1.405809, 7.944181], [4.219233, 1.405942, 0.000188], [1.405467, 4.219058, 7.944156], [4.219174, 4.219191, 0.000163], [5.2e-05, -0.000114, 1.985695], [2.812298, 2.812386, 1.986477], [1.406583, 1.406558, 3.97236], [4.218176, 1.406691, 3.972009], [1.406524, 4.218309, 3.972334], [4.218117, 4.218442, 3.971984], [5.624648, 0.000114, 5.958649], [2.812402, 2.812614, 5.957867], [0.0, -0.0, -0.0], [2.8125, 2.8125, 0.0], [-0.00015, -0.0, 3.972172], [2.81235, 2.8125, 3.972172], [2.812256, 0.000111, 1.985956], [9.4e-05, 2.812611, 1.986216], [2.812444, -0.000111, 5.958388], [-0.000394, 2.812389, 5.958128]]}}], "superlattice": {"thicknesses_A": {"KTa₀.₅Sb₀.₅O₃": 21.8, "LaScO₃": 26.7}, "atoms_held": [1, 3, 6, 8, 11, 14, 17, 20, 23, 26, 29, 31, 34, 36, 39, 42, 45, 48, 51, 53, 56, 59, 63, 66, 70, 73, 76, 79, 82, 85, 89, 92, 95, 98, 102, 105, 108, 111, 115, 118], "structure_before_relaxing_A": {"symbols": ["O", "O", "O", "O", "O", "O", "O", "O", "O", "O", "O", "O", "O", "O", "O", "O", "O", "O", "O", "O", "O", "O", "O", "O", "O", "O", "O", "O", "O", "O", "O", "O", "O", "Ta", "Ta", "Ta", "Sb", "Sb", "Sb", "Sb", "Sb", "Ta", "Ta", "Ta", "K", "K", "K", "K", "K", "K", "K", "K", "K", "K", "K", "O", "O", "O", "O", "O", "O", "O", "O", "O", "O", "O", "O", "O", "O", "O", "O", "O", "O", "O", "O", "O", "O", "O", "O", "O", "O", "O", "O", "O", "O", "O", "O", "O", "O", "O", "O", "O", "O", "O", "Sc", "Sc", "Sc", "Sc", "Sc", "Sc", "Sc", "Sc", "Sc", "Sc", "Sc", "Sc", "Sc", "La", "La", "La", "La", "La", "La", "La", "La", "La", "La", "La", "La", "La"], "cell": [[5.625, 0.0, 0.0], [0.0, 5.625, 0.0], [-0.000825, 0.0, 48.594495]], "positions": [[1.405001, 1.405809, 48.594332], [1.405526, 1.405809, 7.944181], [1.405226, 1.405809, 15.888525], [4.218933, 1.405942, 7.944532], [4.218633, 1.405942, 15.888876], [1.404942, 4.219058, 48.594307], [1.405467, 4.219058, 7.944156], [1.405167, 4.219058, 15.8885], [4.218874, 4.219191, 7.944507], [4.218574, 4.219191, 15.888851], [5.2e-05, 5.624886, 1.985695], [5.624752, 5.624886, 9.930039], [5.624452, 5.624886, 17.874383], [2.812298, 2.812386, 1.986477], [2.811998, 2.812386, 9.930821], [2.811698, 2.812386, 17.875165], [1.406583, 1.406558, 3.97236], [1.406283, 1.406558, 11.916704], [1.405983, 1.406558, 19.861048], [4.218176, 1.406691, 3.972009], [4.217876, 1.406691, 11.916353], [4.217576, 1.406691, 19.860697], [1.406524, 4.218309, 3.972334], [1.406224, 4.218309, 11.916678], [1.405924, 4.218309, 19.861022], [4.218117, 4.218442, 3.971984], [4.217817, 4.218442, 11.916328], [4.217517, 4.218442, 19.860672], [5.624648, 0.000114, 5.958649], [5.624348, 0.000114, 13.902993], [2.812402, 2.812614, 5.957867], [2.812102, 2.812614, 13.902211], [2.811802, 2.812614, 21.846555], [-0.0, -0.0, 0.0], [5.6247, -0.0, 7.944344], [5.6244, -0.0, 15.888688], [2.8122, 2.8125, 7.944344], [2.8119, 2.8125, 15.888688], [5.62485, -0.0, 3.972172], [5.62455, -0.0, 11.916516], [5.62425, -0.0, 19.86086], [2.81235, 2.8125, 3.972172], [2.81205, 2.8125, 11.916516], [2.81175, 2.8125, 19.86086], [2.812256, 0.000111, 1.985956], [2.811956, 0.000111, 9.9303], [2.811656, 0.000111, 17.874644], [9.4e-05, 2.812611, 1.986216], [5.624794, 2.812611, 9.93056], [5.624494, 2.812611, 17.874904], [2.812444, 5.624889, 5.958388], [2.812144, 5.624889, 13.902732], [5.624606, 2.812389, 5.958128], [5.624306, 2.812389, 13.902472], [5.624006, 2.812389, 21.846816], [1.147974, 1.667243, 23.478195], [1.147974, 1.667243, 31.70821], [1.147974, 1.667243, 39.938225], [3.960474, 1.145257, 24.330705], [3.960474, 1.145257, 32.56072], [3.960474, 1.145257, 40.790735], [3.961299, 1.145257, 0.426255], [1.662876, 4.479743, 23.478195], [1.662876, 4.479743, 31.70821], [1.662876, 4.479743, 39.938225], [4.475376, 3.957757, 24.330705], [4.475376, 3.957757, 32.56072], [4.475376, 3.957757, 40.790735], [4.476201, 3.957757, 0.426255], [0.527638, 0.146742, 25.961954], [0.527638, 0.146742, 34.191969], [0.527638, 0.146742, 42.421984], [2.283212, 2.959242, 25.961954], [2.283212, 2.959242, 34.191969], [2.283212, 2.959242, 42.421984], [1.147974, 1.667243, 28.445713], [1.147974, 1.667243, 36.675728], [1.147974, 1.667243, 44.905743], [3.960474, 1.145257, 27.593203], [3.960474, 1.145257, 35.823218], [3.960474, 1.145257, 44.053233], [1.662876, 4.479743, 28.445713], [1.662876, 4.479743, 36.675728], [1.662876, 4.479743, 44.905743], [4.475376, 3.957757, 27.593203], [4.475376, 3.957757, 35.823218], [4.475376, 3.957757, 44.053233], [5.095712, 5.478258, 21.846946], [5.095712, 5.478258, 30.076961], [5.095712, 5.478258, 38.306976], [5.095712, 5.478258, 46.536991], [3.340138, 2.665758, 30.076961], [3.340138, 2.665758, 38.306976], [3.340138, 2.665758, 46.536991], [5.624175, -0.0, 23.90445], [5.624175, -0.0, 32.134465], [5.624175, -0.0, 40.36448], [2.811675, 2.8125, 23.90445], [2.811675, 2.8125, 32.134465], [2.811675, 2.8125, 40.36448], [2.8125, 2.8125, -0.0], [5.624175, -0.0, 28.019458], [5.624175, -0.0, 36.249473], [5.624175, -0.0, 44.479488], [2.811675, 2.8125, 28.019458], [2.811675, 2.8125, 36.249473], [2.811675, 2.8125, 44.479488], [2.872425, 5.410155, 25.961954], [2.872425, 5.410155, 34.191969], [2.872425, 5.410155, 42.421984], [5.563425, 2.597655, 25.961954], [5.563425, 2.597655, 34.191969], [5.563425, 2.597655, 42.421984], [2.750925, 0.214845, 21.846946], [2.750925, 0.214845, 30.076961], [2.750925, 0.214845, 38.306976], [2.750925, 0.214845, 46.536991], [0.059925, 3.027345, 30.076961], [0.059925, 3.027345, 38.306976], [0.059925, 3.027345, 46.536991]]}, "structure_after_relaxing_A": {"symbols": ["O", "O", "O", "O", "O", "O", "O", "O", "O", "O", "O", "O", "O", "O", "O", "O", "O", "O", "O", "O", "O", "O", "O", "O", "O", "O", "O", "O", "O", "O", "O", "O", "O", "Ta", "Ta", "Ta", "Sb", "Sb", "Sb", "Sb", "Sb", "Ta", "Ta", "Ta", "K", "K", "K", "K", "K", "K", "K", "K", "K", "K", "K", "O", "O", "O", "O", "O", "O", "O", "O", "O", "O", "O", "O", "O", "O", "O", "O", "O", "O", "O", "O", "O", "O", "O", "O", "O", "O", "O", "O", "O", "O", "O", "O", "O", "O", "O", "O", "O", "O", "O", "Sc", "Sc", "Sc", "Sc", "Sc", "Sc", "Sc", "Sc", "Sc", "Sc", "Sc", "Sc", "Sc", "La", "La", "La", "La", "La", "La", "La", "La", "La", "La", "La", "La", "La"], "cell": [[5.625, 0.0, 0.0], [0.0, 5.625, 0.0], [-0.000825, 0.0, 48.594495]], "positions": [[1.253601, 1.473671, 48.14388], [1.405526, 1.405809, 7.944181], [1.394222, 1.407557, 15.866544], [4.218933, 1.405942, 7.944532], [4.214188, 1.407913, 15.905197], [1.46754, 4.382341, 48.133269], [1.405467, 4.219058, 7.944156], [1.39441, 4.224229, 15.865273], [4.218874, 4.219191, 7.944507], [4.213305, 4.224663, 15.905361], [0.127851, 5.632342, 1.946429], [5.624752, 5.624886, 9.930039], [5.680741, 5.626694, 17.884719], [2.718407, 2.820692, 2.036908], [2.811998, 2.812386, 9.930821], [2.727888, 2.82047, 17.855483], [1.408073, 1.396953, 4.002143], [1.406283, 1.406558, 11.916704], [1.421412, 1.378314, 20.006374], [4.234096, 1.400097, 3.926511], [4.217876, 1.406691, 11.916353], [4.179509, 1.400643, 19.760621], [1.40426, 4.226311, 4.003694], [1.406224, 4.218309, 11.916678], [1.423594, 4.269725, 19.999665], [4.233699, 4.227289, 3.927543], [4.217817, 4.218442, 11.916328], [4.180524, 4.247945, 19.774357], [5.609329, 0.00103, 5.964386], [5.624348, 0.000114, 13.902993], [2.830605, 2.812961, 5.971066], [2.812102, 2.812614, 13.902211], [2.987614, 2.752023, 21.770898], [-0.049808, 0.018219, 0.004437], [5.6247, 0.0, 7.944344], [5.625803, 0.003046, 15.875737], [2.8122, 2.8125, 7.944344], [2.802344, 2.816201, 15.882305], [5.634956, 0.000512, 3.986375], [5.62455, 0.0, 11.916516], [5.598139, 0.018309, 19.857057], [2.802432, 2.812993, 3.948896], [2.81205, 2.8125, 11.916516], [2.830626, 2.849471, 19.864971], [2.830309, -0.005835, 1.997626], [2.811956, 0.000111, 9.9303], [2.798231, 0.01511, 17.844823], [-0.019131, 2.805216, 1.996242], [5.624794, 2.812611, 9.93056], [5.616961, 2.818582, 17.860937], [2.818065, 5.625225, 5.963231], [2.812144, 5.624889, 13.902732], [5.622536, 2.812919, 5.962764], [5.624306, 2.812389, 13.902472], [5.640793, 2.871243, 21.947713], [1.287975, 1.55113, 23.701195], [1.147974, 1.667243, 31.70821], [1.144451, 1.66982, 39.944563], [4.00088, 1.115155, 24.164611], [3.960474, 1.145257, 32.56072], [3.958806, 1.146321, 40.790915], [4.131615, 1.254364, -0.018533], [1.802751, 4.540007, 23.628606], [1.662876, 4.479743, 31.70821], [1.663191, 4.483141, 39.941725], [4.48321, 3.967459, 24.382033], [4.475376, 3.957757, 32.56072], [4.473897, 3.959058, 40.792687], [4.395765, 4.12178, -0.030893], [0.505014, 0.106149, 25.990347], [0.527638, 0.146742, 34.191969], [0.512044, 0.141901, 42.407803], [2.325802, 2.956948, 25.989734], [2.283212, 2.959242, 34.191969], [2.289831, 2.959455, 42.403366], [1.163303, 1.662933, 28.444956], [1.147974, 1.667243, 36.675728], [1.09454, 1.704327, 44.832995], [3.97164, 1.137222, 27.588702], [3.960474, 1.145257, 35.823218], [3.92178, 1.100227, 44.091395], [1.68069, 4.476934, 28.454172], [1.662876, 4.479743, 36.675728], [1.705338, 4.524082, 44.835525], [4.509987, 3.932782, 27.622734], [4.475376, 3.957757, 35.823218], [4.511464, 3.914983, 44.108245], [5.334023, 5.619257, 21.789984], [5.100538, 5.479061, 30.085516], [5.095712, 5.478258, 38.306976], [5.21746, 5.554055, 46.516329], [3.348949, 2.660554, 30.087719], [3.340138, 2.665758, 38.306976], [3.231653, 2.69059, 46.476599], [5.695153, -0.047663, 23.943992], [5.624175, 0.0, 32.134465], [5.618128, 0.000276, 40.351201], [2.810196, 2.804886, 23.960957], [2.811675, 2.8125, 32.134465], [2.813844, 2.813024, 40.352743], [2.809665, 2.845412, -0.007895], [5.631608, -0.008643, 28.028286], [5.624175, 0.0, 36.249473], [5.642342, -0.009798, 44.443845], [2.837316, 2.813379, 28.032718], [2.811675, 2.8125, 36.249473], [2.78522, 2.805159, 44.454245], [2.886805, 5.423417, 25.936806], [2.872425, 5.410155, 34.191969], [2.862303, 5.405824, 42.411164], [5.60558, 2.589314, 25.960831], [5.563425, 2.597655, 34.191969], [5.567187, 2.593462, 42.414912], [2.792577, 0.184743, 22.04586], [2.75546, 0.213665, 30.075739], [2.750925, 0.214845, 38.306976], [2.785977, 0.177001, 46.5044], [0.068691, 3.025999, 30.067234], [0.059925, 3.027345, 38.306976], [-0.02269, 2.958351, 46.510382]]}}, "run_times": ["r²SCAN relaxation of a strained layer in the DFT code, 4 runs (20 atoms): 22 to 37 s each on 16 vCPUs (AMD EPYC, Intel Xeon).", "r²SCAN bands and permittivity of a strained layer in the DFT code, 2 runs (20 atoms): 121 to 160 s each on 16 vCPUs (Intel Xeon).", "r²SCAN, HSE06, dielectric-dependent hybrid and spin–orbit levels of a strained layer in the DFT code, 2 runs (20 atoms): 121 to 243 s each on 16 vCPUs (AMD EPYC, Intel Xeon).", "r²SCAN relaxation of the superlattice (120 atoms): 217 s on 16 vCPUs (AMD EPYC)."]}